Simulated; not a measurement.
{"formula": "NiAu5Zn4", "space_group": "P4/mmm", "property": "Mössbauer parameters", "of": {"nucleus": "197Au"}, "method": {"name": "r²SCAN", "program": "dft", "known_error": "Those of linear gold(I) were 11 to 38% too small, and those of square-planar gold(III) up to 1.9 mm/s off, most of all where the measured one is near zero."}, "notes": ["Spin–orbit coupling is left out, which can move the gradients at and beside Au. In our tests it moved some heavy elements' by next to nothing, and Bi's in Bi₂Se₃ by over half."], "caution": "Some of these results are doubtful; see the notes after them.", "structure": {"cell": {"a": 3.089, "c": 15.963}, "sites": [["Ni", "1a", 0, 0, 0], ["Au", "1d", 0.5, 0.5, 0.5], ["Au", "2h", 0.5, 0.5, 0.094], ["Au", "2h", 0.5, 0.5, 0.2956], ["Zn", "2g", 0, 0, 0.1909], ["Zn", "2g", 0, 0, 0.398]], "relaxed_in": "r²SCAN", "starting_structure": "a calculated one from the Alexandria database"}, "values": {"sites": {"Au1": {"isomer_shift_mm_per_s": null, "quadrupole_splitting_mm_per_s": 0.41, "Vzz_1e21_V_per_m2": 3.83, "asymmetry": 0, "Vzz_axis": "along c"}, "Au2": {"isomer_shift_mm_per_s": null, "quadrupole_splitting_mm_per_s": 0.27, "Vzz_1e21_V_per_m2": 2.59, "asymmetry": 0, "Vzz_axis": "along c"}, "Au3": {"isomer_shift_mm_per_s": null, "quadrupole_splitting_mm_per_s": 0.24, "Vzz_1e21_V_per_m2": 2.28, "asymmetry": 0, "Vzz_axis": "along c"}}}, "ground_state": {"method": "r²SCAN", "program": "dft", "energy_above_hull_meV_per_atom": 47, "magnetic_order": "none"}, "notes_on_the_results": {"notes": ["The parameters are for atoms at rest. Velocities are for the γ ray of 77.3 keV. The splitting has the sign of eQVzz, for the ground level's tabulated quadrupole moment Q of +547 mb (Stone, IAEA, INDC(NDS)-0833, 2021). A site's number counts its element's sites in the structure's order.", "At Au1 the isomer shift comes out as +2.02 mm/s.", "At Au2 the isomer shift comes out as +1.95 mm/s.", "At Au2, a coarser mesh of k-points changes the quadrupole splitting by 0.02 mm/s.", "At Au3 the isomer shift comes out as +1.94 mm/s.", "At Au3, a coarser mesh of k-points changes the quadrupole splitting by 0.02 mm/s.", "By Löwdin's projections in the DFT code, Au1's d orbitals hold 9.79 electrons, and dxy + dx²−y² − (dxz + dyz)/2 − dz² is 0.00, with z along the axis of Vzz; Au2's d orbitals hold 9.75 electrons, and dxy + dx²−y² − (dxz + dyz)/2 − dz² is 0.00, with z along the axis of Vzz; Au3's d orbitals hold 9.79 electrons, and dxy + dx²−y² − (dxz + dyz)/2 − dz² is 0.00, with z along the axis of Vzz. These counts move charge from anions to cations, so they compare only between sites with like neighbours, and to about 0.03 electron. A positive imbalance makes Vzz more positive, but uneven p orbitals, which aren't counted, often outweigh it.", "The isomer shift is against a source in Pt, from the density at the nucleus by a straight line that is fitted to the measured shifts of 12 sites. It misses those by nearly a fifth of their range, so the shift isn't given as a value."]}, "run_times": {"this_property": ["r²SCAN single point with electric field gradients (10 atoms, 2,646 k-points): 2.0 min on 4 vCPUs (Intel Xeon).", "r²SCAN single point with electric field gradients on a coarser k-mesh as a check (10 atoms, 1,350 k-points): 30 s on 4 vCPUs (Intel Xeon).", "r²SCAN single point (10 atoms, 576 k-points): 30 s on 4 vCPUs (AMD EPYC).", "Together these used 12 vCPU-minutes."]}}